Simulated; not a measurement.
{"formula": "SiC", "space_group": "F-43m", "property": "a dopant's or impurity's charge states, levels and formation energy", "of": {"defect": "Na on Si's site"}, "series": ["Guests on Si's site in SiC (F-43m)", "Na on Si's site in different crystals"], "results": {"r²SCAN": {"method": {"name": "r²SCAN supercell at one k-point, searched from several starting structures in PBEsol, with more supplied afterwards, corrected for its size, and set against HSE06's band edges, with the energies of the states that are stable or nearly so from a larger supercell of 144 atoms", "program": "VASP 6.6.1 for the supercells and the alignment of the band edges, and our DFT code for the host's permittivities, gap in HSE06 and competing phases, with our own scripts for the search, the relaxations and the size correction", "known_error": "As it's run here, against 16 measured levels of s and p elements on a site (12 in Si or Ge), this method was 0.09 eV off on average, or 7% of the gap (34% at worst), where guessing mid-gap is 31% off. That passed our mark. It gave no value for 2 more. The tests of the method as it's run here weren't blind: the calculation, and our rules for which values count, were refined after results on those cases had been seen, though nothing was fitted to them. Formation energies were checked only for 8 interstitial 3d metals in Si, and were 0.43 eV (16%) from measured ones on average, and mostly too low.", "formation_energies": "They are VASP's, all raised by 0.07 eV, which is our DFT code's difference from it on single points at a charge of 0, each with its own elements. That is because VASP's PAW files here are lighter."}, "values": {"host_band_gap_in_HSE06_eV": 2.23, "stable_charges": [1, 0, -1, -2], "further_charges_may_be_stable": true, "transition_levels": [{"charges": "+1/0", "above_valence_band_eV": 0.79, "below_conduction_band_eV": 1.44}, {"charges": "0/-1", "above_valence_band_eV": 1.81, "below_conduction_band_eV": 0.42}, {"charges": "-1/-2", "above_valence_band_eV": 2.19, "below_conduction_band_eV": 0.03}], "formation_energy_with_fermi_level_at_valence_band_top_eV": {"+1": 5.6, "0": 6.39, "-1": 8.2, "-2": 10.39, "-3": 12.99}, "formation_energy_with_fermi_level_in_mid_gap_eV": 6.39, "growth_for_these_energies": {"favours_the_defect": "most", "chemical_potentials_from_elements_at_0_K_eV": {"Na": 0.0, "Si": -0.59}, "in_equilibrium_with": ["elemental Na", "solid NaC₆₄ from the Materials Project"]}, "unpaired_electrons": {"+1": 2, "0": 3, "-1": 2, "-2": 1}, "capture_of_a_carrier": {"charge_before": 1, "captures": "electron", "zero_phonon_line_eV": 1.44, "relaxation_energy_eV": 0.19, "mean_phonon_energy_meV": 78, "huang_rhys_factor": 2.5, "classical_barrier_to_nonradiative_capture_eV": 2.03, "emission_peak_if_radiative_eV": 1.25, "emission_width_at_300_K_eV": 0.3}}, "bader_charges": {"method": "Bader's partition of r²SCAN's density in our DFT code, on VASP's structures and spins, in units of e. They are usually much smaller than formal charges.", "by_the_cell's_charge": {"+1": {"guest": 0.8, "atom_that_it_replaces": 2.89, "nearest_neighbours": [{"element": "C", "count": 4, "mean_charge": -2.35, "in_the_perfect_crystal": -2.89}]}, "0": {"guest": 0.77, "atom_that_it_replaces": 2.89, "nearest_neighbours": [{"element": "C", "count": 4, "mean_charge": -2.47, "in_the_perfect_crystal": -2.89}]}, "−1": {"guest": 0.78, "atom_that_it_replaces": 2.89, "nearest_neighbours": [{"element": "C", "count": 4, "mean_charge": -2.61, "in_the_perfect_crystal": -2.89}]}, "−2": {"guest": 0.77, "atom_that_it_replaces": 2.89, "nearest_neighbours": [{"element": "C", "count": 4, "mean_charge": -2.75, "in_the_perfect_crystal": -2.89}]}}}, "second_code": {"method": "Our DFT code repeated the stable states in r²SCAN as single points on VASP's structures and spins, with its own PAW files and its own energies of the elements. It then searched each for a lower electronic state, with the spin free and the atoms held. The structures, the band edges, any change in a larger supercell and any hydrogen-like estimate are taken from the first calculation, so those aren't checked.", "levels_above_valence_band": {"(+1/0)": {"VASP_eV": 0.79, "dft_eV": 0.76, "difference_as_percent_of_the_gap": -1.4}, "(0/−1)": {"VASP_eV": 1.81, "dft_eV": 1.79, "difference_as_percent_of_the_gap": -0.9}, "(−1/−2)": {"VASP_eV": 2.19, "dft_eV": 2.15, "difference_as_percent_of_the_gap": -2.0}}, "formation_energy_from_the_elements_in_mid_gap": {"VASP_eV": 6.91, "dft_eV": 6.98, "difference_as_percent": 0.9}, "search_by_charge": {"+1": "It found no state more than 0.05 eV lower.", "0": "It found no state more than 0.05 eV lower.", "−1": "It found no state more than 0.05 eV lower.", "−2": "It found no state more than 0.05 eV lower."}}}, "HSE06": {"method": {"name": "HSE06 supercell at one k-point, with the atoms relaxed from where r²SCAN left them after a search in PBEsol, and from its own state with a further hole, and from the structures that were supplied afterwards, and corrected for its size, with r²SCAN's changes of energy in a larger supercell of 144 atoms", "program": "Our DFT code, after the semilocal runs in VASP 6.6.1, with our own scripts for the search, the relaxations and the size correction", "known_error": "As it's run here, against 18 measured levels of s and p elements on a site (13 in Si or Ge), this method was 0.08 eV off on average, or 9% of the gap (36% at worst), and mostly too high, where guessing mid-gap is 32% off. That passed our mark. The tests of the method as it's run here weren't blind: the calculation, and our rules for which values count, were refined after results on those cases had been seen, though nothing was fitted to them."}, "values": {"host_band_gap_eV": 2.23, "stable_charges": [1, 0, -1, -2], "further_charges_may_be_stable": true, "transition_levels": [{"charges": "+1/0", "above_valence_band_eV": 0.64, "below_conduction_band_eV": 1.59}, {"charges": "0/-1", "above_valence_band_eV": 1.64, "below_conduction_band_eV": 0.59}, {"charges": "-1/-2", "above_valence_band_eV": 1.93, "below_conduction_band_eV": 0.3}]}}, "DD-RSH-CAM": {"method": {"name": "DD-RSH-CAM supercell at one k-point, with the atoms relaxed from where r²SCAN left them after a search in PBEsol, and from its own state with a further hole, and from the structures that were supplied afterwards, and corrected for its size, with r²SCAN's changes of energy in a larger supercell of 144 atoms", "program": "Our DFT code, after the semilocal runs in VASP 6.6.1, with our own scripts for the search, the relaxations and the size correction", "known_error": "As it's run here, against 16 measured levels of s and p elements on a site (13 in Si or Ge), this method was 0.10 eV off on average, or 10% of the gap (42% at worst), and mostly too high, where guessing mid-gap is 31% off. That passed our mark. It gave no value for 2 more. The tests of the method as it's run here weren't blind: the calculation, and our rules for which values count, were refined after results on those cases had been seen, though nothing was fitted to them."}, "values": {"host_band_gap_eV": 2.44, "stable_charges": [1, 0, -1, -2], "further_charges_may_be_stable": true, "transition_levels": [{"charges": "+1/0", "above_valence_band_eV": 0.79, "below_conduction_band_eV": 1.65}, {"charges": "0/-1", "above_valence_band_eV": 1.84, "below_conduction_band_eV": 0.6}, {"charges": "-1/-2", "above_valence_band_eV": 2.12, "below_conduction_band_eV": 0.32}]}}}, "formation_energy_from_the_elements_in_mid_gap": {"about": "The guest comes from its element at 0 K, and any atom that it replaces returns to its own, so no compound limits their chemical potentials. The Fermi level is in the middle of HSE06's gap, and each method has its own lowest charge there. The elements have r²SCAN's structures and magnetic orders in each method, but for weak moments and moves worth under 0.05 eV, and any change that r²SCAN found in a larger supercell is added in each, unless the notes on HSE06 say otherwise. Unless it's noted otherwise, the r²SCAN and rev-vdW-DF2 values are VASP's, shifted by our DFT code's difference from it on single points in r²SCAN. The HSE06 value comes from the same code and supercells as its levels, with no dispersion forces. The rev-vdW-DF2 value comes from single points in VASP on r²SCAN's structures and spins, at each charge within 0.5 eV of the lowest in r²SCAN. HSE06's and rev-vdW-DF2's formation energies haven't been checked against measurements.", "r²SCAN": {"program": "VASP, shifted towards our DFT code", "charge": 0, "energy_eV": 6.98}, "HSE06": {"program": "our DFT code", "charge": 0, "energy_eV": 7.61, "by_charge_with_fermi_level_at_valence_band_top_eV": {"+1": 6.97, "0": 7.61, "−1": 9.25, "−2": 11.18}}, "rev-vdW-DF2": {"program": "VASP, shifted towards our DFT code", "charge": 0, "energy_eV": 7.24}, "agreement": {"on_the_sign": "they agree", "spread_eV": 0.63, "spread_as_percent_of_the_mean_size": 9}}, "explaining_quantities": {"about": "These are for the first supercell, and the charges that came out stable, except those whose energy is only an estimate. Each functional relaxes from the last one's structure, and stops once it's predicted to gain under 8 meV more (16 in r²SCAN, after its first step), so distances may be a few hundredths of an Å off its own minimum, or still the last one's. One k-point can split bonds that should be equal, by as much as 6% for a soft centre in a narrow gap, and so a splitting of that size doesn't show a real distortion. A guest's move off its site may be false too. Orbitals are Kohn–Sham ones at the supercell's one k-point, which misses the band edges, and count from that functional's own valence-band top with no correction for the cell's charge, so they aren't transition levels. The nearest atoms needn't all be bonded.", "host_band_edges_on_r²SCAN's_structure_with_the_mean_potentials_aligned": {"r²SCAN": {"valence_band_top_eV": 0.0, "conduction_band_bottom_eV": 1.72}, "HSE06": {"valence_band_top_eV": -0.49, "conduction_band_bottom_eV": 1.74}}, "host_static_permittivity_in_r²SCAN_principal_values": [9.9, 9.9, 9.9], "r²SCAN": {"moments_and_shares": "within VASP's atomic spheres", "nearest_atoms_of_the_replaced_atom_Å": {"C": [1.89, 1.89, 1.89, 1.89]}, "by_charge": {"+1": {"no_atom_moved_in_this_functional": true, "nearest_atoms_Å": {"C": [2.22, 2.22, 2.22, 2.23]}, "guest_off_its_site_Å": 0.02, "largest_move_of_a_host_atom_Å": 0.34, "the_cell's_moment_μB": 2, "moment_on_the_guest_μB": 0.05, "highest_filled_orbital": {"eV": -0.2, "percent_on_the_guest": 1}, "lowest_empty_orbital": {"eV": 0.71, "percent_on_the_guest": 9}}, "0": {"no_atom_moved_in_this_functional": true, "nearest_atoms_Å": {"C": [2.2, 2.2, 2.2, 2.2]}, "guest_off_its_site_Å": 0.01, "largest_move_of_a_host_atom_Å": 0.32, "the_cell's_moment_μB": 3, "moment_on_the_guest_μB": 0.05, "highest_filled_orbital": {"eV": 0.23, "percent_on_the_guest": 12}, "lowest_empty_orbital": {"eV": 1.33, "percent_on_the_guest": 4}}, "-1": {"nearest_atoms_Å": {"C": [2.18, 2.18, 2.19, 2.2]}, "guest_off_its_site_Å": 0.07, "largest_move_of_a_host_atom_Å": 0.35, "the_cell's_moment_μB": 2, "moment_on_the_guest_μB": 0.04, "highest_filled_orbital": {"eV": 1.01, "percent_on_the_guest": 4}, "lowest_empty_orbital": {"eV": 1.38, "percent_on_the_guest": 5}}, "-2": {"nearest_atoms_Å": {"C": [2.18, 2.18, 2.18, 2.18]}, "guest_off_its_site_Å": 0.03, "largest_move_of_a_host_atom_Å": 0.32, "the_cell's_moment_μB": 1, "moment_on_the_guest_μB": 0.02, "highest_filled_orbital": {"eV": 1.12, "percent_on_the_guest": 4}, "lowest_empty_orbital": {"eV": 1.2, "percent_on_the_guest": 4}}}}, "HSE06": {"moments_and_shares": "Hirshfeld's and Voronoi's, in our DFT code", "nearest_atoms_of_the_replaced_atom_Å": {"C": [1.89, 1.89, 1.89, 1.89]}, "by_charge": {"+1": {"nearest_atoms_Å": {"C": [2.23, 2.23, 2.23, 2.24]}, "guest_off_its_site_Å": 0.02, "largest_move_of_a_host_atom_Å": 0.35, "the_cell's_moment_μB": 2, "moment_on_the_guest_μB": 0.1, "highest_filled_orbital": {"eV": -0.21, "percent_on_the_guest": 1}, "lowest_empty_orbital": {"eV": 1.3, "percent_on_the_guest": 10}}, "0": {"nearest_atoms_Å": {"C": [2.2, 2.2, 2.2, 2.2]}, "guest_off_its_site_Å": 0.01, "largest_move_of_a_host_atom_Å": 0.32, "the_cell's_moment_μB": 3, "moment_on_the_guest_μB": 0.12, "highest_filled_orbital": {"eV": 0.41, "percent_on_the_guest": 12}, "lowest_empty_orbital": {"eV": 1.92, "percent_on_the_guest": 6}}, "-1": {"nearest_atoms_Å": {"C": [2.18, 2.18, 2.2, 2.2]}, "guest_off_its_site_Å": 0.08, "largest_move_of_a_host_atom_Å": 0.36, "the_cell's_moment_μB": 2, "moment_on_the_guest_μB": 0.09, "highest_filled_orbital": {"eV": 1.04, "percent_on_the_guest": 5}, "lowest_empty_orbital": {"eV": 1.93, "percent_on_the_guest": 6}}, "-2": {"nearest_atoms_Å": {"C": [2.18, 2.18, 2.18, 2.2]}, "guest_off_its_site_Å": 0.07, "largest_move_of_a_host_atom_Å": 0.38, "the_cell's_moment_μB": 1, "moment_on_the_guest_μB": 0.04, "highest_filled_orbital": {"eV": 1.07, "percent_on_the_guest": 5}, "lowest_empty_orbital": {"eV": 2.09, "percent_on_the_guest": 6}}}}, "DD-RSH-CAM": {"moments_and_shares": "Hirshfeld's and Voronoi's, in our DFT code", "nearest_atoms_of_the_replaced_atom_Å": {"C": [1.89, 1.89, 1.89, 1.89]}, "by_charge": {"+1": {"nearest_atoms_Å": {"C": [2.22, 2.22, 2.23, 2.24]}, "guest_off_its_site_Å": 0.02, "largest_move_of_a_host_atom_Å": 0.34, "the_cell's_moment_μB": 2, "moment_on_the_guest_μB": 0.1, "highest_filled_orbital": {"eV": -0.23, "percent_on_the_guest": 1}, "lowest_empty_orbital": {"eV": 1.6, "percent_on_the_guest": 10}}, "0": {"nearest_atoms_Å": {"C": [2.2, 2.2, 2.2, 2.2]}, "guest_off_its_site_Å": 0.01, "largest_move_of_a_host_atom_Å": 0.32, "the_cell's_moment_μB": 3, "moment_on_the_guest_μB": 0.12, "highest_filled_orbital": {"eV": 0.42, "percent_on_the_guest": 12}, "lowest_empty_orbital": {"eV": 2.27, "percent_on_the_guest": 6}}, "-1": {"nearest_atoms_Å": {"C": [2.18, 2.18, 2.2, 2.2]}, "guest_off_its_site_Å": 0.08, "largest_move_of_a_host_atom_Å": 0.36, "the_cell's_moment_μB": 2, "moment_on_the_guest_μB": 0.09, "highest_filled_orbital": {"eV": 1.06, "percent_on_the_guest": 5}, "lowest_empty_orbital": {"eV": 2.27, "percent_on_the_guest": 6}}, "-2": {"nearest_atoms_Å": {"C": [2.17, 2.17, 2.18, 2.19]}, "guest_off_its_site_Å": 0.07, "largest_move_of_a_host_atom_Å": 0.37, "the_cell's_moment_μB": 1, "moment_on_the_guest_μB": 0.04, "highest_filled_orbital": {"eV": 1.08, "percent_on_the_guest": 5}, "lowest_empty_orbital": {"eV": 2.43, "percent_on_the_guest": 6}}}}}, "structure": {"host": {"relaxed_in": "r²SCAN", "relaxed_by": "our DFT code", "cell": {"a": 4.357}, "sites": [["Si", "4a", 0, 0, 0], ["C", "4c", 0.25, 0.25, 0.25]], "starting_structure": "a measured one from the Crystallography Open Database"}, "defect_in_r²SCAN": {"supercell_vectors_Å": [[0.0, -4.357, 8.713], [8.713, 0.0, 4.357], [-4.357, 8.713, 0.0]], "the_16_nearest_atoms_from_the_guest_by_charge_Å": {"+1": [["C", -1.29, -1.27, 1.28], ["C", 1.28, -1.27, -1.3], ["C", 1.28, 1.3, 1.27], ["C", -1.29, 1.29, -1.29], ["Si", 0.01, -2.2, 2.21], ["Si", 2.21, -2.21, 0.01], ["Si", 2.21, 0.0, 2.21], ["Si", -2.22, -2.2, -0.02], ["Si", -0.02, -2.2, -2.22], ["Si", -2.22, 0.03, 2.21], ["Si", -0.02, 2.22, 2.2], ["Si", 2.21, 0.02, -2.22], ["Si", 2.21, 2.22, -0.02], ["Si", -2.22, -0.01, -2.22], ["Si", -2.22, 2.23, 0.01], ["Si", 0.01, 2.22, -2.23]], "0": [["C", -1.26, -1.27, 1.27], ["C", 1.28, -1.27, -1.27], ["C", 1.28, 1.27, 1.27], ["C", -1.27, 1.27, -1.28], ["Si", -2.19, 0.0, 2.2], ["Si", -2.19, -2.2, 0.0], ["Si", 0.01, 2.2, 2.2], ["Si", -2.19, 2.21, 0.0], ["Si", 0.0, -2.2, -2.2], ["Si", -2.2, 0.0, -2.21], ["Si", 0.01, -2.2, 2.21], ["Si", 2.21, 2.2, -0.01], ["Si", 2.2, 0.0, -2.21], ["Si", 0.01, 2.2, -2.21], ["Si", 2.22, -0.01, 2.2], ["Si", 2.21, -2.21, 0.0]], "-1": [["C", -1.29, -1.24, 1.25], ["C", -1.3, 1.25, -1.23], ["C", 1.22, -1.3, -1.28], ["C", 1.22, 1.29, 1.3], ["Si", 2.13, 0.0, -2.21], ["Si", 2.13, 2.21, 0.0], ["Si", 2.14, -2.22, 0.02], ["Si", 2.14, -0.01, 2.23], ["Si", -0.1, 2.19, -2.18], ["Si", -0.1, -2.19, 2.2], ["Si", -0.09, -2.21, -2.19], ["Si", -2.24, -2.17, 0.05], ["Si", -2.25, 0.03, -2.16], ["Si", -2.24, -0.03, 2.19], ["Si", -0.08, 2.21, 2.22], ["Si", -2.25, 2.18, -0.02]], "-2": [["C", 1.26, -1.27, -1.24], ["C", 1.27, 1.24, 1.26], ["C", -1.23, -1.27, 1.27], ["C", -1.25, 1.26, -1.27], ["Si", -2.17, 2.18, -0.01], ["Si", -2.16, -0.04, 2.2], ["Si", -2.17, 0.0, -2.19], ["Si", -2.16, -2.2, 0.04], ["Si", 0.05, 2.17, 2.19], ["Si", 0.0, 2.18, -2.19], ["Si", 2.19, -0.05, -2.18], ["Si", 2.2, 2.16, 0.04], ["Si", 0.05, -2.2, -2.17], ["Si", 2.2, 0.01, 2.19], ["Si", 2.2, -2.2, -0.02], ["Si", 0.0, -2.2, 2.2]]}}}, "notes": {"on all the methods": ["Charges from +3 to −3 were calculated, in a supercell of 72 atoms whose images lie 9.7 Å apart. There, at one mean-value k-point, away from Γ, VASP relaxed 53 defect structures with PBEsol, and then, with r²SCAN, the best at each charge that the defect held. A relaxation stops, often at its first step in the second functional, once it is predicted to gain under 4 meV more in the first or 8 meV in the second (16 after its first step), and that gain is counted. One that runs out of steps may have up to 50 meV left. The size correction (after Kumagai and Oba) uses a static permittivity of 9.9. Of the structures in PBEsol, 24 began from random distortions, at charges of +2, +1, 0, −1, −2 and −3. Where PBEsol left other forms near the best there, the lowest few were relaxed in r²SCAN too. Last, two in PBEsol began from the best structure of a nearby charge. That stage found no clearly lower state that is counted. After all that, one more structure was supplied, since other runs of ours suggested a lower state or a further stable charge. At +1 there was one that we had relaxed from a starting structure with opposed moments. That one was relaxed in r²SCAN in the first supercell and, if it was sound there, in the larger one, which decides. That lowered r²SCAN's own state by 0.68 eV at +1. No such find was supplied at other charges, whose changes in the larger supercell stay as they were.", "The closed shell at a charge of −3 didn't come out stable, but may be, since in r²SCAN the size correction and the valence-band top's move to HSE06's come to over two thirds of its level's height.", "Only the nearest neighbours are listed, so longer bonds may be left out.", "Every value leaves out spin–orbit coupling, which in r²SCAN hardly changes the host's gap.", "The host was relaxed with its symmetry kept. On a coarser k-mesh that both codes took, VASP's gap with the supercell's PAW files differs from our DFT code's in HSE06 by +0.004 eV (+0.2%), and in DD-RSH-CAM by +0.025 eV (+1.0%).", "DD-RSH-CAM's share of exact exchange comes from the electronic permittivity in r²SCAN, and wasn't made self-consistent. Fitted to the screening in the random-phase approximation on r²SCAN's bands, its inverse range is 1.45 Å⁻¹.", "The search can still miss a lower structure. In 91 settled defects of a random sample, twelve further random starting structures at each charge that they held lowered the least energy at some Fermi level by over 0.1 eV in 11, in r²SCAN's first supercell. The median of those falls was 0.4 eV (17% of the gap), and the largest 1.9 eV. Counting unstable charges too, 27 of 424 states fell by over 0.1 eV. This record's values include no such further random structures.", "To scale any error here, 0.1 eV is 4.5% of this crystal's gap in HSE06. The tests and other runs of ours that the methods' notes cite mostly used earlier builds of the programs."], "on r²SCAN": ["Aligned by the mean electrostatic potential, HSE06's valence-band top lies 0.49 eV below r²SCAN's, and its conduction-band bottom 0.01 eV above r²SCAN's, whose gap is 1.72 eV with the supercell's settings. Unless it is said below, a deep level stays put while those edges move, so its depth changes by that edge's shift.", "With r²SCAN, VASP also relaxed the states that are stable or nearly so in a larger supercell, of 144 atoms whose images lie 12.7 Å apart, and corrected them likewise. That changed their energies by −0.03 eV at +1, −0.01 eV at 0, −0.01 eV at −1 and −0.10 eV at −2. The results include those changes, while the structures and the relaxation that follows a capture are the first cell's. Any other charge takes the change of the nearest one that was repeated. Counting from the valence-band top, the first cell alone gave (+1/0) at 0.76 eV; (0/−1) at 1.81 eV.", "At a charge of −2, with one unpaired electron and 46% of the atoms' spin on two C, it has 4 C at 2.18 Å, where Si had 4 C at 1.89 Å. At a charge of −1, with two unpaired electrons and 55% of the atoms' spin on two C, it has 4 C at 2.19 Å, where Si had 4 C at 1.89 Å. At a charge of 0, with three unpaired electrons and 66% of the atoms' spin on four C, it has 4 C at 2.20 Å, where Si had 4 C at 1.89 Å. At a charge of +1, with two unpaired electrons and 66% of the atoms' spin on four C, it has 4 C at 2.22 Å, where Si had 4 C at 1.89 Å.", "At a charge of +1 the defect can capture an electron from the conduction-band bottom, which frees 1.44 eV. The atoms then move, by 0.4 amu^½ Å in mass-weighted distance, and give 0.19 eV to phonons, so the emission peaks at 1.25 eV. Of that relaxation, 0.11 eV is the correction for the cell's size, mostly for the ions' polarisation beyond it. The motion and its forces are only those within the cell. By the forces that set off that motion, the phonons' mean energy is 78 meV, and so the Huang–Rhys factor is 2.5. That makes the band 0.29 eV wide at half its height in the cold, and 0.30 eV at 300 K. The two states' parabolas cross 2.0 eV up, which is the classical barrier to capture without light. Any error in HSE06's gap passes into these energies. Stiff modes rule the phonons' mean energy, so the Huang–Rhys factor is a lower bound. In our tests of an earlier version of this method in GaN, emission peaks were 0.15 to 0.9 eV too low, or 4 to 26% of its gap.", "That near the conduction-band bottom, and at so high a charge, (−1/−2) may not lie in the gap at all, given the error of the correction for the cell's size.", "With the Fermi level at the valence-band top, the formation energy is 8.63 eV at a charge of +3 and 6.81 eV at +2. By these runs those charges are never stable, and in a larger cell the defect may not keep them.", "The supercell's shape and volume were held, and the strain around this Na reaches its images, so the formation energies may be too high or too low.", "The size correction reaches 2.4 eV in the first supercell, so the energy at a charge of −3 is less sure.", "The chemical potentials rest on energies at 0 K in r²SCAN, by our DFT code, of the elements, the host and any competing phases, each relaxed within its symmetry and searched for lower magnetic states in small cells. Those phases were picked from lists of known and predicted crystals by earlier calculations and learned potentials' estimates, so one may have been missed. Unmeasured cells that seem to be only the host with a little of the guest weren't counted.", "The potentials depend on a compound of which our lists have no measured structure. If it isn't really so stable, the defect would usually cost less."], "on HSE06": ["Our DFT code then relaxed the perfect cell and nine of the defect's structures in HSE06, on the same lattice. The perfect cell's atoms hardly moved. The valence-band top is the perfect cell's highest level, moved by HSE06's step from its k-point to the true top, and the gap of 2.2 eV is HSE06's by our DFT code.", "At each structure's end our DFT code searched for a lower electronic state, with the net spin free. The atoms were held in that search, so it can miss a state that is lower only once they have moved. At a charge of +1 it found a state 0.03 eV lower, with a net moment of 0.0 μB, which isn't counted, since the host's atoms take moments in it.", "At a charge of +1 the defect was also relaxed from this hybrid's state at a charge of 0, with a further hole put on another C nearby, which gave a lower state than it had until then. Last, this hybrid relaxed the defect straight from each supplied structure. At +1 that gave the state that counts, whose gain on relaxing is from there.", "With r²SCAN, VASP also relaxed the states that are stable or nearly so in a larger supercell, of 144 atoms whose images lie 12.7 Å apart, and corrected them likewise. That changed their energies by −0.03 eV at +1, −0.01 eV at 0, −0.01 eV at −1 and −0.10 eV at −2. HSE06 wasn't run in that cell, and its energies at those charges are given the same changes. Any other charge takes the change of the nearest one that was repeated.", "Counting from the valence-band top, the study from r²SCAN's energies, in the same gap, has (+1/0) at 0.79 eV; (0/−1) at 1.81 eV; (−1/−2) at 2.19 eV.", "At a charge of −2, with one unpaired electron and 52% of the atoms' spin on one C, it has 4 C at 2.18 Å, where Si had 4 C at 1.89 Å. At a charge of −1, with two unpaired electrons and 51% of the atoms' spin on two C, it has 4 C at 2.19 Å, where Si had 4 C at 1.89 Å. At a charge of 0, with three unpaired electrons and 59% of the atoms' spin on four C, it has 4 C at 2.20 Å, where Si had 4 C at 1.89 Å. At a charge of +1, with two unpaired electrons and 60% of the atoms' spin on four C, it has 4 C at 2.23 Å, where Si had 4 C at 1.89 Å.", "In HSE06 some of the charge is in a band at a charge of +2, so that state is left out.", "The defect's own relaxation in HSE06 gained 0.02 eV at +3, 0.00 eV at +1, 0.01 eV at 0, 0.01 eV at −1, 0.12 eV at −2 and 0.00 eV at −3.", "Of that relaxation, 0.11 eV is the correction for the cell's size, mostly for the ions' polarisation beyond it. The motion and its forces are only those within the cell. By the forces that set off that motion, the phonons' mean energy is 83 meV, and so the Huang–Rhys factor is 2.7. That makes the band 0.32 eV wide at half its height in the cold, and 0.33 eV at 300 K. The two states' parabolas cross 2.1 eV up, which is the classical barrier to capture without light. Any error in HSE06's gap passes into these energies. Stiff modes rule the phonons' mean energy, so the Huang–Rhys factor is a lower bound. This hybrid's light, as it's calculated here, wasn't checked against measurement.", "That near the conduction-band bottom, and at so high a charge, (−1/−2) may not lie in the gap at all, given the error of the correction for the cell's size.", "The search can miss holes that are trapped on separate anions, and the hybrid was given a further start for them only where its notes say so, on one choice of atoms. So a state with several holes may lie lower than any here, by some tenths of an eV or more, which would move or add levels on the valence band's side.", "A further hole began with its spin parallel to the others. "], "on DD-RSH-CAM": ["Our DFT code then relaxed the perfect cell and nine of the defect's structures in DD-RSH-CAM, on the same lattice. The perfect cell's atoms hardly moved. The valence-band top is the perfect cell's highest level, moved by DD-RSH-CAM's step from its k-point to the true top, and the gap of 2.4 eV is DD-RSH-CAM's by our DFT code. DD-RSH-CAM's share of exact exchange falls from 100% at short range to 15% at long range, which is the inverse of the crystal's electronic permittivity, and is half way between at 0.3 Å.", "At each structure's end our DFT code searched for a lower electronic state, with the net spin free. The atoms were held in that search, so it can miss a state that is lower only once they have moved. At a charge of +1 it found a state 0.03 eV lower, with a net moment of 0.0 μB, which isn't counted, since the host's atoms take moments in it.", "At a charge of +1 the defect was also relaxed from this hybrid's state at a charge of 0, with a further hole put on another C nearby, which gave no clearly lower state with that hole trapped. Last, this hybrid relaxed the defect straight from each supplied structure. At +1 that gave the state that counts, whose gain on relaxing is from there.", "With r²SCAN, VASP also relaxed the states that are stable or nearly so in a larger supercell, of 144 atoms whose images lie 12.7 Å apart, and corrected them likewise. That changed their energies by −0.03 eV at +1, −0.01 eV at 0, −0.01 eV at −1 and −0.10 eV at −2. DD-RSH-CAM wasn't run in that cell, and its energies at those charges are given the same changes. Any other charge takes the change of the nearest one that was repeated.", "Counting from the valence-band top, the study from r²SCAN's energies, in HSE06's gap of 2.2 eV, has (+1/0) at 0.79 eV; (0/−1) at 1.81 eV; (−1/−2) at 2.19 eV. That puts (+1/0) 1.44 eV, (0/−1) 0.42 eV and (−1/−2) 0.03 eV below HSE06's conduction-band bottom.", "At a charge of −2, with one unpaired electron and 52% of the atoms' spin on one C, it has 4 C at 2.18 Å, where Si had 4 C at 1.89 Å. At a charge of −1, with two unpaired electrons and 51% of the atoms' spin on two C, it has 4 C at 2.19 Å, where Si had 4 C at 1.89 Å. At a charge of 0, with three unpaired electrons and 60% of the atoms' spin on four C, it has 4 C at 2.20 Å, where Si had 4 C at 1.89 Å. At a charge of +1, with two unpaired electrons and 60% of the atoms' spin on four C, it has 4 C at 2.23 Å, where Si had 4 C at 1.89 Å.", "In DD-RSH-CAM some of the charge is in a band at a charge of +2, so that state is left out.", "The defect's own relaxation in DD-RSH-CAM gained 0.02 eV at +3, 0.00 eV at +1, 0.01 eV at 0, 0.01 eV at −1, 0.12 eV at −2 and 0.00 eV at −3.", "Of that relaxation, 0.11 eV is the correction for the cell's size, mostly for the ions' polarisation beyond it. The motion and its forces are only those within the cell. By the forces that set off that motion, the phonons' mean energy is 83 meV, and so the Huang–Rhys factor is 2.7. That makes the band 0.32 eV wide at half its height in the cold, and 0.33 eV at 300 K. The two states' parabolas cross 2.3 eV up, which is the classical barrier to capture without light. Any error in DD-RSH-CAM's gap passes into these energies. Stiff modes rule the phonons' mean energy, so the Huang–Rhys factor is a lower bound. This hybrid's light, as it's calculated here, wasn't checked against measurement.", "The search can miss holes that are trapped on separate anions, and the hybrid was given a further start for them only where its notes say so, on one choice of atoms. So a state with several holes may lie lower than any here, by some tenths of an eV or more, which would move or add levels on the valence band's side.", "A further hole began with its spin parallel to the others. "]}, "run_times": ["HSE06 single point, with a search for lower states, in our DFT code, 2 runs (72 atoms): 81 to 85 s each on 8 vCPUs (AMD EPYC).", "HSE06 relaxation, with a search for lower states, in our DFT code, 3 runs (72 atoms): 34 to 701 s each on 8 vCPUs (AMD EPYC, Intel Xeon).", "HSE06 band edges of the host in our DFT code (2 atoms): 5 s on 16 vCPUs (AMD EPYC).", "HSE06 relaxation, with a search for lower states, in our DFT code, 7 runs (72 atoms): 11 to 35 s each on one H200.", "DD-RSH-CAM single point, with a search for lower states, in our DFT code, 2 runs (72 atoms): 105 to 107 s each on 8 vCPUs (AMD EPYC).", "DD-RSH-CAM relaxation, with a search for lower states, in our DFT code, 3 runs (72 atoms): 48 to 904 s each on 8 vCPUs (AMD EPYC, Intel Xeon).", "DD-RSH-CAM band edges of the host in our DFT code (2 atoms): 7 s on 16 vCPUs (AMD EPYC).", "DD-RSH-CAM relaxation, with a search for lower states, in our DFT code, 7 runs (72 atoms): 23 to 45 s each on one H200.", "HSE06 single point of a reference in our DFT code, 2 runs (1 to 2 atoms): 7 to 16 s each on 8 vCPUs (AMD EPYC).", "r²SCAN single point, with a search for lower states, in our DFT code, 5 runs (72 atoms): 36 to 87 s each on 8 vCPUs (AMD EPYC, Intel Xeon).", "r²SCAN single point of a reference in our DFT code, 2 runs (1 to 2 atoms): 2 to 5 s each on 8 vCPUs (AMD EPYC, Intel Xeon)."]}